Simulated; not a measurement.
{"formula": "Rb3Tl3HgCl8", "space_group": "R-3m", "property": "relaxed structure and formation energy", "method": {"name": "r²SCAN+rVV10", "program": "our DFT code"}, "notes": ["A learned potential took the relaxation's first steps, and DFT finished it. No distortion of lower symmetry was looked for, except any that an order of spins or orbitals brings, so the crystal may be unstable against one.", "The values with spin–orbit coupling rest on a further run, with no atom moved. All the others leave it out. In our tests on six compounds, our DFT code and VASP differed by 0.01 eV per atom on average in the coupling's effect on the formation energy.", "The hull is built from a list of measured and predicted phases of these elements, in the same method. Most of those were relaxed by a learned potential and then loosely by DFT, which in a few left the potential's cell as it was.", "Without spin–orbit coupling, which lowers free atoms of Tl, Pb, Bi and Po, the cohesive energy is too high.", "A label such as Cl1 counts that element's sites, in the structure's order.", "The formation energy is relative to bcc Rb, hcp Tl, solid Hg and Cl₂ molecules.", "Our list of phases has no other structure of this formula, so none was compared.", "Without spin–orbit coupling, the gap in r²SCAN+rVV10 of a halide of Tl or Pb is typically about 10% too narrow."], "structure": {"cell": {"a": 9.086, "c": 21.875}, "sites": [["Rb", "9d", 0.5, 0, 0.5], ["Tl", "9e", 0.5, 0, 0], ["Hg", "3b", 0, 0, 0.5], ["Cl", "6c", 0, 0, 0.2513], ["Cl", "18h", 0.1404, 0.8596, 0.572]], "relaxed_in": "r²SCAN+rVV10", "before_relaxation": {"source": "a calculated one from the Alexandria database", "space_group": "R-3m", "cell": {"a": 9.258, "c": 22.445}, "sites": [["Rb", "9d", 0.5, 0, 0.5], ["Tl", "9e", 0.5, 0, 0], ["Hg", "3b", 0, 0, 0.5], ["Cl", "6c", 0, 0, 0.2515], ["Cl", "18h", 0.1401, 0.8599, 0.5719]]}}, "values": {"formation_energy_eV_per_atom": -1.537, "energy_above_hull_meV_per_atom": 54, "cohesive_energy_eV_per_atom": 2.92, "band_gap_eV": 3.06, "gap_is_direct": false, "least_direct_gap_eV": 3.27, "density_g_per_cm3": 4.31, "volume_Å3_per_atom": 34.76, "magnetic_order": "none", "formation_energy_with_spin_orbit_eV_per_atom": -1.499, "band_gap_with_spin_orbit_eV": 3.05, "least_direct_gap_with_spin_orbit_eV": 3.25, "dimensions_of_bonding": 3, "is_polar": false, "nearest_neighbours_Å": {"Hg–Cl": 2.71, "Tl–Cl": 3.18, "Rb–Cl": 3.21}, "neighbours": {"Rb": "6 Cl (2 at 3.21 and 4 at 3.26 Å) [RbCl₆ octahedron, angles 72 to 108°]", "Tl": "6 Cl (2 at 3.18 and 4 at 3.20 Å) [TlCl₆ octahedron, angles 73 to 107°]", "Hg": "6 Cl at 2.71 Å [HgCl₆ octahedron]", "Cl1": "3 Tl at 3.18 Å and 3 Rb at 3.21 Å", "Cl2": "1 Hg at 2.71 Å, 2 Tl at 3.20 Å and 2 Rb at 3.26 Å"}, "lowest_mixture_of_other_formulas": [{"formula": "Rb4HgCl6", "space_group": "R-3c", "share_of_atoms": 0.489, "formation_energy_eV_per_atom": -1.927, "structure_is_by_analogy": true}, {"formula": "TlCl", "space_group": "Pm-3m", "share_of_atoms": 0.4, "formation_energy_eV_per_atom": -1.214, "structure_is_from": "the Materials Project"}, {"formula": "RbHgCl3", "space_group": "Pnma", "share_of_atoms": 0.111, "formation_energy_eV_per_atom": -1.474, "structure_is_by_analogy": true}], "energy_above_that_mixture_meV_per_atom": 54}, "notes_on_the_results": {"notes": ["Through its 6 Cl, Tl shares edges with 4 Tl and 2 Hg. Through its 6 Cl, Hg shares edges with 6 Tl. That count leaves out Rb.", "No moments survive from a start with parallel spins.", "The band gap is indirect, from the zone-boundary point k = (0, 0, 1.5) to Γ. The least direct gap lies at the zone-boundary point k = (0, 0, 1.5). Here k is in the reciprocal axes of the conventional cell."], "on_the_method": {"known_error": "On compounds with a large volume per atom in our tests, it missed measured formation enthalpies by 0.06 eV per atom and volumes by 1.7% on average. Its competing phases and elements may have used any of our builds. Put on one zero, their energies agreed within 0.13 meV per atom in nine of ten, but about one magnetic run in fifty ended in another state."}}, "run_times": {"relaxation_and_ground_state": ["The learned potential PET-MAD, first guess at the structure, which DFT may not use (15 atoms): 12 s on 4 vCPUs (AMD EPYC).", "Our DFT code, r²SCAN+rVV10 single point, 2 runs (15 atoms, 16 k-points): 6 s (spin-polarised) and 11 s on 4 vCPUs.", "Our DFT code, r²SCAN+rVV10 relaxation (15 atoms, 16 k-points, 6 steps): 11 s on 4 vCPUs (AMD EPYC).", "Our DFT code, r²SCAN+rVV10 relaxation (15 atoms, 80 k-points, 2 steps): 6 s on 16 vCPUs (Intel Xeon).", "Our DFT code, r²SCAN+rVV10 single point with band energies (15 atoms, 3×3×3 k-mesh, bands at 35 k-points): 13 s on 16 vCPUs (Intel Xeon).", "Our DFT code, r²SCAN+rVV10 single point with band energies (15 atoms, 3×3×3 k-mesh, bands at 14 k-points): 8 s on 4 vCPUs (AMD EPYC).", "Our DFT code, r²SCAN+rVV10+SOC single point with band energies (15 atoms, 16 k-points, bands at 9 k-points): 6 s on 16 vCPUs (AMD EPYC).", "Together these used 9.9 vCPU-minutes."]}}